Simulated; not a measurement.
{"formula": "SrPdAlSi2", "space_group": "I-4m2", "property": "plasma frequency and Fermi velocity", "method": {"name": "r²SCAN", "program": "The DFT code and BoltzTraP2 26.3.1", "known_error": "In our tests on 28 metals, its plasma frequencies missed the measured ones by 13% in the median and were mostly too high, most of all in the magnets Fe and FeSn, at 1.7 and 2.6 times the measured."}, "notes": ["BoltzTraP2 interpolated the bands from 210 irreducible k-points. The sums over the Fermi surface are at 300 K, without spin–orbit coupling. The plasma frequency is Drude's, unscreened. All electrons are taken to have one mean free path λ, which isn't calculated. Correlations that make electrons heavier are left out."], "values": {"plasma_frequency_eV": 4.44, "rms_fermi_velocity_1e5_m_per_s": 7.6, "resistivity_times_mean_free_path_1e-16_ohm_m2": 19.9, "lowest_plasma_frequency_eV": 3.66, "highest_plasma_frequency_eV": 4.79, "resistivity_times_mean_free_path_along_best_axis_1e-16_ohm_m2": 17.9, "resistivity_times_mean_free_path_along_worst_axis_1e-16_ohm_m2": 25.6}, "structure": {"cell": {"a": 4.199, "c": 10.58}, "sites": [["Sr", "2a", 0, 0, 0], ["Pd", "2c", 0, 0.5, 0.25], ["Al", "2d", 0, 0.5, 0.75], ["Si", "4e", 0, 0, 0.3846]], "relaxed_in": "r²SCAN", "starting_structure": "a calculated one from the Alexandria database"}, "ground_state": {"method": "r²SCAN", "program": "dft", "energy_above_hull_meV_per_atom": 9, "magnetic_order": "none"}, "notes_on_the_results": {"notes": ["The plasma frequency is 4.79 eV in the ab plane and 3.66 along c, with a root mean square of 4.44. On their own k-mesh, these sums have 0.24 states per eV and atom at the Fermi level.", "The resistivity times λ is 17.9 × 10⁻¹⁶ Ω m² in the ab plane and 25.6 along c, with a harmonic mean of 19.9."]}, "run_times": {"this_property": ["r²SCAN single point with band energies, 3 runs (5 atoms, 512 k-points): from 14 s (bands at 89 k-points) to 20 s (bands at 320 k-points) on 4 vCPUs (AMD EPYC), summing to 54 s.", "BoltzTraP2, band interpolation and Boltzmann transport, 2 runs (5 atoms, 3 bands): 7 s (210 irreducible k-points) and 8 s (89 irreducible k-points) on 4 vCPUs (AMD EPYC).", "Together these used 4.6 vCPU-minutes."]}}